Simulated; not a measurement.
{"what": "The passage of one Ne atom from the gas through monolayer 1H-WS₂ with two S vacancies, one in each face and as close as they can be.", "series": ["Gases through monolayer 1H-WS₂ with two S vacancies, one in each face and as close as they can be (the gas changes)", "Ne through openings in monolayer 1H-WS₂ (the opening changes)", "Ne through sheets with two chalcogen vacancies, one in each face and as close as they can be (the sheet changes)"], "method": "Plane-wave PAW DFT in VASP 6.6.1, with Gaussian smearing of 0.01 eV, and a correction of the energy for the cell's dipole. Structures, and every value that names no other method, are from r²SCAN+rVV10 on Γ alone, at its own lattice constant. Structures, paths and vibrations are on quicker settings (450 eV, coarser grids and softer datasets), and the values under energies are single points at 500 eV. At each minimum and top the next lower total moment was tried too. So was the next higher, if the free guest and the empty sheet have that much, if moments were opposed, or if the gap for turning a spin was under 1.2 eV. Where a low-lying state had two or more unpaired electrons on separate atoms, one start with those opposed was tried as well. The values of HSE06+D3(BJ), rev-vdW-DF2, RPBE+D3(0) are single points at those structures, from r²SCAN+rVV10's lowest spin state and any of another total within 0.4 eV, and not their own minima or saddles. D3 is added by the library dftd3, with no three-body term. Each value under energies includes the change that r²SCAN+rVV10 gave on a shifted 2×2 k-mesh. The periodic cell is neutral, with one guest, and the sheet free-standing, with no substrate or field. Spin is collinear, with no spin–orbit coupling. Energies are static, with no zero-point or thermal terms, except where they say so.", "search": "The learned potential PET-MAD-S 1.6 proposed the structures. It relaxed the gas from 36 random places and turns within the sheet, each at a fixed height and within 2.0 Å of the defect's middle, and from ten above it. From 6 of the lowest of those in which the gas and the sheet stayed whole, it pulled the gas out to both sides, which gave 6 whole ways through. r²SCAN+rVV10 followed the lowest 2 unlike ones from end to end, by our own optimiser: each image was relaxed across the path, with a spring to its proposed place, and the saddles of any highest humps were then converged with no spring. A saddle's order was tested only in the gas's own vibrations. Minima were relaxed in r²SCAN+rVV10 with every atom free and the cell fixed. No way was tried on which the gas comes out in pieces or changes atoms with the sheet, and reactions weren't searched for, so a lower route or minimum may exist.", "lab_check": "This kind missed four of its five marks against measurements, in r²SCAN+rVV10, one of them only for want of two rates. The barriers out of bilayer silica's cage for Ar, Kr and Xe are 1% under, 11% over and 22% over those that we infer from release temperatures on Ru (Zhong et al., Adv. Funct. Mater. 29, 1806583), so their rise from Ar to Xe is 57% too steep. Ten wells on graphene are 19% deeper in all than values scaled from graphite's, and neon's twice as deep. Three wells' heights are within 4%. Of twelve measured limits on rates through perfect sheets, ten are met, and for two we have no rate. We found no measured barrier for a known vacancy, boundary or hole, so those are unchecked.", "known_errors": "The search can miss a lower path or minimum. Eight random cases were searched again, harder and from another seed: seven gave the same within 2 meV, and one a top 16% higher. In cells 1.8 times as large, three cases on graphene and h-BN had tops and wells within 7%. The other functionals are at the main one's lattice constant, so part of their spread is strain. In graphene and h-BN, RPBE gains about 0.8 eV for each Å by which the sheet's bonds lengthen in all, which can be most of a low barrier, and rev-vdW-DF2 a third of that. On the chalcogenides that turns the relaxations' noise into up to 0.01 eV, or all of helium's well. ", "definitions": "Energies count from the free, relaxed gas and the empty sheet, unless they say otherwise. The path runs from above the sheet to below it. A height is that of the gas's centre of mass over the sheet's middle plane, as that lies about the opening. A well is a minimum in which the gas is whole, and none of its atoms lies within 1.2 times their covalent radii's sum of one of the sheet's. A minimum that fails that test counts as bonded, but for a noble gas's. The energy that is simply called the well's is that of the lowest before the path's first hump, or where the faces are alike, of any deeper one after its last, whose mirror image would come first. One within the opening is any between the first and last humps, and can lie outside the sheet. The contacts are the shortest, and the tightest for the atoms' covalent radii, and needn't be whole shells. An element's widening is the mean move, away from the gas and within the sheet's plane, of its atom that is nearest to the gas and any up to 0.3 Å further.", "empty_sheet": {"cell": "W27S52", "lattice_constant_A": 3.175, "faces_are_alike": true, "widest_straight_channel_radius_to_the_nuclei_A": 1.74, "cell_moment_muB": 0, "gap_between_the_cells_levels_at_Γ_eV": {"r²SCAN+rVV10": 1.37, "HSE06+D3(BJ)": 1.82}, "about": "It was relaxed from the lowest form that an earlier search, in our DFT code, had found from starts near the plain cut. One whose atoms have hopped to other sites could be lower.", "largest_move_as_the_opening_relaxed_A": 0.2}, "free_gas": {"moment_muB": 0}, "energies": {"top_over_the_free_gas_eV": {"r²SCAN+rVV10": 6.67, "HSE06+D3(BJ)": 6.61, "rev-vdW-DF2": 6.77, "RPBE+D3(0)": 7.19}, "well_over_the_free_gas_eV": {"r²SCAN+rVV10": -0.085, "HSE06+D3(BJ)": -0.053, "rev-vdW-DF2": -0.057, "RPBE+D3(0)": -0.063}, "top_over_the_well_eV": {"r²SCAN+rVV10": 6.76, "HSE06+D3(BJ)": 6.66, "rev-vdW-DF2": 6.83, "RPBE+D3(0)": 7.26}}, "agreement": {"top_over_the_free_gas": "The 4 functionals span 0.58 eV (9% of r²SCAN+rVV10's value), and agree on the sign.", "well_over_the_free_gas": "The 4 functionals span 0.032 eV (38% of r²SCAN+rVV10's value), and agree on the sign."}, "the_gas's_vibrations_per_cm": {"about": "Harmonic, with the sheet held still, and negative where imaginary. Those under about 100 are within the noise.", "at_the_top": [166, 320], "along_the_path": -52}, "what_zero_point_energy_would_add_to_the_top_eV": 0.03, "rates": {"about": "Passages a second through one opening, from the gas at 1 bar, by harmonic transition-state theory with no tunnelling: the prefactor times exp(−top/kT). The prefactor has the ideal gas's free energy, and its vibrations and zero-point energy, free and at the top, with the sheet held still and soft or imaginary modes taken as at least 50 cm⁻¹. It counts one saddle, however many alike there are, and assumes that the opening is empty, so it's rough, by a factor of ten or more. A method whose rate would exceed that at which the gas arrives at the channel is left out.", "at_25_C": {"the_gas's_entropy_J_per_mol_K": 146, "log10_of_arrivals_per_s": 8.5, "log10_of_the_prefactor_per_s": 6.1, "log10_of_the_rate_per_s": {"r²SCAN+rVV10": -106.7, "HSE06+D3(BJ)": -105.6, "rev-vdW-DF2": -108.3, "RPBE+D3(0)": -115.4}, "spread_in_decades": 9.8}, "at_400_C": {"the_gas's_entropy_J_per_mol_K": 163, "log10_of_arrivals_per_s": 8.3, "log10_of_the_prefactor_per_s": 6.3, "log10_of_the_rate_per_s": {"r²SCAN+rVV10": -43.6, "HSE06+D3(BJ)": -43.2, "rev-vdW-DF2": -44.4, "RPBE+D3(0)": -47.5}, "spread_in_decades": 4.3}}, "well_before_the_top": {"height_A": 3.62, "from_the_axis_A": 0.06, "closest_contacts_A": ["Ne to W 3.95", "Ne to W 3.99", "Ne to W 3.99", "Ne to S 3.65", "Ne to S 3.65", "Ne to S 3.69"], "bader_charge_e": -0.02, "largest_move_of_a_sheet_atom_A": 0.0, "cell_moment_muB": 0, "gap_between_the_cells_levels_at_Γ_eV": {"r²SCAN+rVV10": 1.37, "HSE06+D3(BJ)": 1.83}}, "top_of_the_path": {"height_A": 0.01, "from_the_axis_A": 0.96, "closest_contacts_A": ["Ne to W 2.27", "Ne to W 2.57", "Ne to W 2.58"], "bader_charge_e": -0.11, "widening_A": {"W": 1.6}, "largest_move_of_a_sheet_atom_A": 1.6, "sheet_bonds_opened": ["W–W from 2.83 to 4.67 Å", "W–W from 2.83 to 4.67 Å"], "sheet_bonds_made": ["S–W from 4.15 to 2.56 Å", "S–W from 4.15 to 2.56 Å"], "cell_moment_muB": 0, "gap_between_the_cells_levels_at_Γ_eV": {"r²SCAN+rVV10": 0.6, "HSE06+D3(BJ)": 0.82}, "energy_of_deforming_the_sheet_alone_eV": 5.18}, "path": {"about": "In r²SCAN+rVV10 on the quicker settings and the coarser mesh, with the smearing's entropy. Here energies count from the first image, in which the gas is already near the sheet, at about -0.04 eV from the free gas. The images include the saddles that were climbed. The others are only roughly relaxed, on springs, and can lie a few per cent over those. Of two humps that mirror each other only one was climbed. ", "images_height_A": [4.55, 4.03, 3.51, 3.03, 2.53, 2.07, 1.72, 1.44, 1.33, 0.77, 0.01, -0.29, -0.82, -1.41, -1.46, -1.76, -2.11, -2.61, -3.06, -3.51, -4.03, -4.55], "images_eV": [0.0, -0.03, -0.03, 0.05, 0.45, 1.59, 3.37, 5.38, 5.71, 6.14, 6.29, 6.28, 6.1, 5.64, 5.17, 3.14, 1.44, 0.38, 0.04, -0.03, -0.03, 0.0], "saddles": [{"height_A": 0.01, "eV": 6.29}], "other_paths_tops_eV": [7.84]}, "structures": {"about": "Cartesian positions in Å, from r²SCAN+rVV10, of the guest and then of 24 of the sheet's atoms about its way.", "cell": [[14.286, 8.248, 0.0], [-14.286, 8.248, 0.0], [0.0, 0.0, 17.0]], "empty": ["W 3.12 -1.80 0.00", "W 1.42 0.82 0.00", "S 3.06 0.02 1.55", "S 3.06 0.02 -1.55", "W 4.72 0.92 0.00", "W -1.42 0.82 0.00", "W -3.15 3.63 0.00", "S -1.54 2.64 1.55", "S -1.54 2.64 -1.55", "W 0.00 3.61 0.00", "S 1.54 2.64 1.55", "S 1.54 2.64 -1.55", "W 3.15 3.63 0.00", "S 4.75 2.74 1.56", "S 4.75 2.74 -1.56", "W -3.12 -1.80 0.00", "S -1.51 -2.66 1.55", "S -1.51 -2.66 -1.55", "W 1.56 -4.54 0.00", "W 0.00 -1.64 0.00", "S 1.51 -2.66 1.55", "S 1.51 -2.66 -1.55", "S -3.06 0.02 1.55", "S -3.06 0.02 -1.55"], "well_before_the_top": ["Ne 0.05 0.03 3.62", "W 3.12 -1.80 0.00", "W 1.42 0.82 0.00", "S 3.05 0.02 1.55", "S 3.06 0.02 -1.56", "W 4.72 0.92 0.00", "W -1.42 0.82 0.00", "W -3.15 3.63 0.00", "S -1.54 2.64 1.55", "S -1.54 2.64 -1.56", "W 0.00 3.61 0.00", "S 1.54 2.64 1.55", "S 1.54 2.64 -1.56", "W 3.15 3.63 0.00", "S 4.75 2.74 1.56", "S 4.75 2.74 -1.56", "W -3.12 -1.80 0.00", "S -1.51 -2.65 1.55", "S -1.51 -2.66 -1.56", "W 1.56 -4.54 0.00", "W 0.00 -1.64 0.00", "S 1.51 -2.65 1.55", "S 1.51 -2.66 -1.56", "S -3.05 0.02 1.55", "S -3.06 0.02 -1.56"], "top_of_the_path": ["Ne 0.84 0.48 0.01", "W 3.21 -1.85 0.00", "W 2.80 1.62 0.00", "S 3.36 -0.09 1.59", "S 3.36 -0.09 -1.59", "W 5.08 0.65 0.00", "W -1.74 0.52 0.00", "W -3.11 3.55 0.00", "S -1.49 2.50 1.50", "S -1.49 2.50 -1.50", "W 0.00 3.70 0.00", "S 1.60 2.95 1.59", "S 1.60 2.95 -1.59", "W 3.11 4.07 0.00", "S 4.61 2.66 1.48", "S 4.61 2.66 -1.48", "W -3.33 -1.92 0.00", "S -1.74 -2.75 1.61", "S -1.74 -2.75 -1.61", "W 1.52 -4.47 0.00", "W -0.42 -1.76 0.00", "S 1.42 -2.54 1.50", "S 1.42 -2.54 -1.50", "S -3.26 -0.13 1.61", "S -3.26 -0.13 -1.61"]}, "run_times": ["r²SCAN+rVV10 relaxations of the perfect sheet's unit in VASP, at eight lattice constants (3 atoms): 508 s on 32 vCPUs (AMD EPYC).", "r²SCAN+rVV10 relaxation in VASP, with any trials of other spin states, 5 runs (79 to 80 atoms): 294 to 865 s each on 32 vCPUs (AMD EPYC, Intel Xeon).", "a search for resting places and paths, by the learned potential PET-MAD-S 1.6 (80 atoms): 940 s on 8 vCPUs (AMD EPYC).", "r²SCAN+rVV10 relaxation of one image across its path, in VASP, 41 runs (80 atoms): 442 to 3,213 s each on 16 vCPUs (AMD EPYC, Intel Xeon).", "r²SCAN+rVV10 search for a saddle in VASP, with the guest's vibrations and any trials of other spin states there, 2 runs (80 atoms): 3,016 to 4,682 s each on 32 vCPUs (AMD EPYC).", "single points in VASP, with any trials of other spin states, by r²SCAN+rVV10, rev-vdW-DF2, RPBE+D3(0), 3 runs (79 to 80 atoms): 2,671 to 6,208 s each on 16 vCPUs (AMD EPYC, Intel Xeon).", "single points in VASP, with any trials of other spin states, by r²SCAN+rVV10, HSE06+D3(BJ), 3 runs (79 to 80 atoms): 2,015 to 10,394 s each on 32 vCPUs (AMD EPYC).", "single points in VASP, with any trials of other spin states, by r²SCAN+rVV10 (79 atoms): 2,776 s on 16 vCPUs (AMD EPYC).", "single points in VASP, with any trials of other spin states, by r²SCAN+rVV10, rev-vdW-DF2, RPBE+D3(0) (1 atoms): 306 s on 8 vCPUs (AMD EPYC).", "single points in VASP, with any trials of other spin states, by r²SCAN+rVV10, HSE06+D3(BJ) (1 atoms): 208 s on 8 vCPUs (AMD EPYC).", "single points in VASP, with any trials of other spin states, by r²SCAN+rVV10 (1 atoms): 58 s on 8 vCPUs (AMD EPYC)."]}